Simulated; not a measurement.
{"formula": "Ir5Pd", "space_group": "Cmmm", "property": "optical response and colour of a metal", "method": {"name": "r²SCAN", "program": "dft", "known_error": "In our tests on 21 metals, its reflectance near 633 nm missed the measured one by 4 percentage points in the median, but by 19 to 28 in copper, TiN and AuAl₂, and in an earlier test by 38 in VN."}, "notes": ["The spectrum is that of independent particles, without local fields or spin–orbit coupling. The free electrons' damping isn't calculated, but taken as 0.1 eV. The transitions between bands are smeared by 0.1 eV, and their lifetimes, which would smooth peaks and dips, are left out.", "A reflectance is a flat surface's at normal incidence, and the colour is that of its mirror reflection in daylight. They and ε are means over polarisations. The film is free-standing and has that mean ε, and the sunlight is AM1.5G. The sphere is far smaller than the wavelength, and a value for a range is a mean over photon energy.", "The lowest plasmon is taken as the first energy at which ε₁ rises through zero with an ε₂ under 2, or under 5 if that zero is sharp."], "values": {"unscreened_plasma_energy_of_free_electrons_eV": 7.17, "least_unscreened_plasma_energy_over_polarisations_eV": 6.19, "polarisation_of_plasmon_and_onset": "along c", "lowest_plasmon_eV": null, "interband_onset_eV": null, "reflectance_percent": {"450 nm": 75, "550 nm": 76, "633 nm": 78, "650 nm": 78}, "permittivity_at_633_nm": {"ε1": -30, "ε2": 38}, "interband_ε2": {"0.5 eV": 212, "0.75 eV": 150, "1 eV": 83, "1.25 eV": 56, "1.5 eV": 47, "2 eV": 35, "3 eV": 17, "5 eV": 5.2}, "plasmonic_quality_−ε1/ε2_at_633_nm": 0.78, "colour_CIELAB": {"L*": 90, "a*": 1, "b*": 1, "C*": 2}, "sunlight_absorbed_by_an_opaque_piece_percent": 20, "daylight_through_a_10_nm_film_percent": 10, "width_of_hyperbolic_range_eV": 0.0, "absorption_of_a_small_sphere_in_water_um2_per_um3": {"400 to 700 nm": 7.0, "700 to 1350 nm": 1.7}, "mean_interband_ε2_from_800_to_2500_nm": 101}, "structure": {"cell": {"a": 3.848, "b": 11.596, "c": 3.847}, "sites": [["Ir", "2a", 0, 0, 0], ["Ir", "4i", 0, 0.3314, 0], ["Ir", "4j", 0, 0.1715, 0.5], ["Pd", "2c", 0.5, 0, 0.5]], "relaxed_in": "r²SCAN", "starting_structure": "a calculated one from the Alexandria database"}, "ground_state": {"method": "r²SCAN", "program": "dft", "energy_above_hull_meV_per_atom": 91, "magnetic_order": "none"}, "notes_on_the_results": {"notes": ["The free electrons' plasma energy is 7.17 eV (7.4 along a, 6.2 along b and 7.8 along c). The plasmon is given for light polarised along c, where the crystal conducts best. That polarisation's ε₁ first rises through zero at 7.74 eV, but with an ε₂ of 3.0 that is too damped to count as a plasmon. With such a loss a zero counts only if its width is under a fifth of its energy, and this one's width is 3.49 eV. That polarisation has no plasmon up to 24 eV.", "For light polarised along c, the ε₂ of the transitions between bands is already over 1 at 0.3 eV, the lowest energy that is looked at, so no onset is given.", "At 633 nm, depending on the polarisation, it reflects 79% along a, 76% along b and 79% along c, a contrast of 3 points.", "The absorption of a small sphere of it in water has no strong, clear peak between 0.5 and 5 eV, but rises to 54 μm² per μm³ by 5 eV. The sphere's plasmon needs ε₁ near −3.5 and a small ε₂.", "From 7.73 eV to 8 eV, the highest that is looked at, ε₁ is negative for one polarisation and positive for another. But to count as hyperbolic it has to be larger in size than ε₂ in both, and no such range is 0.05 eV wide. Within that stretch it comes nearest at 7.76 eV, where ε is 0.05 + 3.1i along a, −0.06 + 3.1i along b and 0.04 + 3.0i along c."]}, "run_times": {"this_property": ["r²SCAN single point with independent-particle optics (6 atoms, 672 k-points, 336-point k-mesh for the optics, 113 bands, k·p interpolation between the k-points): 63 s on 4 vCPUs (AMD EPYC)."]}}